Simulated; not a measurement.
{"formula": "TiFe14Al", "space_group": "Cmmm", "property": "magnetocrystalline anisotropy and orbital moments", "method": {"name": "r²SCAN with spin–orbit coupling, in the projected form, by second variation, summed by tetrahedra, without the spins' canting", "program": "dft", "known_error": "On 20 ferromagnetic metals in our tests, given their measured structures and orders, it had the measured easy direction for 16 and the anisotropy constant within a factor of two for 10, but another order can reverse its sign. r²SCAN has no unique form for spins that can tilt. On 60 random magnets with small cells, in the DFT code but with smearing, older PAW data and coarser k-meshes, the spin–orbit part in its multicollinear form, which we trust less, differed from the projected form's by a median of 21%, and had the other sign for 6."}, "notes": ["The anisotropy field is 2K/M, the magnetic hardness is √(K/μ₀M²), and the bound on the energy product is for a coercivity as large as that field.", "The anisotropy is for 0 K, and includes the dipolar energy. We haven't tested the orbital moments against measurements.", "An element's sites are numbered as they come in the structure.", "The remaining notes are on the crystal's structure and ground state.", "r²SCAN puts the magnetic metals Cr, Fe and Co too low in energy beside many of their compounds, so one that has been made can seem unstable, most of all where that element is among its competing phases.", "r²SCAN can give a metal moments that are too large, or that the real one lacks, and can choose the wrong order."], "structure": {"cell": {"a": 5.857, "b": 8.102, "c": 8.098}, "sites": [["Ti", "2a", 0, 0, 0], ["Fe", "2c", 0.5, 0, 0.5], ["Fe", "2d", 0, 0, 0.5], ["Fe", "4e", 0.25, 0.25, 0], ["Fe", "4f", 0.25, 0.25, 0.5], ["Fe", "8n", 0, 0.2532, 0.2495], ["Fe", "8o", 0.2483, 0, 0.2574], ["Al", "2b", 0.5, 0, 0]], "relaxed_in": "r²SCAN", "starting_structure": "a calculated one from the Alexandria database"}, "values": {"anisotropy_constant_MJ_per_m3": 0.22, "anisotropy_energy_meV_per_magnetic_atom": 0.019, "easy_axis": "c", "hard_axis": "a", "direction_is_clear_of_the_k_point_error": true, "anisotropy_field_T": 0.27, "magnetic_hardness_parameter": 0.26, "bound_on_the_energy_product_kJ_per_m3": 384, "spin_magnetisation_T": 2.05, "orbital_moments_μB": {"spins along c": {"Ti": -0.017, "Fe1": 0.046, "Fe2": 0.046, "Fe3": 0.045, "Fe4": 0.048, "Fe5": 0.048, "Fe6": 0.049}, "spins along b": {"Ti": -0.016, "Fe1": 0.046, "Fe2": 0.048, "Fe3": 0.05, "Fe4": 0.046, "Fe5": 0.047, "Fe6": 0.047}}}, "ground_state": {"method": "r²SCAN", "program": "dft", "energy_above_hull_meV_per_atom": 16, "magnetic_order": "ferrimagnetic"}, "notes_on_the_results": {"notes": ["Spin–orbit coupling is added to the collinear state by second variation. In r²SCAN the spin moments within atomic spheres are Ti −1.03, Fe1 2.81, Fe2 2.72, Fe3 2.43, Fe4 2.79, Fe5 2.73, Fe6 2.65, Al −0.14 μB. The magnetic atoms are taken to be those of Fe1, Fe2, Fe3, Fe4, Fe5 and Fe6.", "The easiest direction is c. Spins along b cost 0.0190 meV per magnetic atom more, and along a, the hardest, 0.0308. The barrier between the first two is K = 0.221 MJ/m³, to within about 0.022 from the k-points and how they are summed.", "In meV per magnetic atom, the energy along b less that along c is made of +0.0245 from spin–orbit coupling in second variation with smearing, +0.0037 from removing the smearing and −0.0093 from the dipolar fields between the atoms (without a sample's shape). Half the change in each element's spin–orbit energy is Ti +0.0018, Fe +0.0223, Al +0.0001. That splits what two elements cause together equally between them, and would add up to the first part if second order were exact.", "Orbital moments are means over a site's atoms, projected on orthogonalised (Löwdin) atomic orbitals, in second variation, and positive where parallel to the atom's spin.", "The dipolar part is summed over the spin density of the run without spin–orbit coupling. It leaves out each atom's field on itself, taking an atom to be all the points that lie nearest to it. With touching spheres as the atoms, it would be −0.0091 meV per magnetic atom, in place of −0.0093.", "In its projected form, r²SCAN sees the spin density only along the direction that is being tested, so a tilt of the spins away from that direction has no exchange field. Symmetry lets the spins cant when they lie along some of these directions. The projected form leaves out the energy of that canting, which can exceed the whole anisotropy, and reverse its sign.", "The finest k-mesh has 2,048 points. The directions' energies are summed on it by tetrahedra, which have no smearing but converge more slowly with the k-mesh. The density, the spin and orbital moments and the elements' shares have a Gaussian smearing of 0.1 eV. The PAW data and the cutoff, of 561 eV, are the defaults of the DFT code."]}, "run_times": {"this_property": ["r²SCAN single point (16 atoms, 256 k-points, spin-polarised): 55 s on 8 vCPUs (Intel Xeon).", "NumPy and SciPy, dipolar sum over the spin density: 11 s on 8 vCPUs (Intel Xeon).", "r²SCAN single point with force-theorem magnetic anisotropy, continued from the converged state (16 atoms, 256 k-points, 2,048-point k-mesh for the non-self-consistent bands, spin-polarised): 16 min on 8 vCPUs (Intel Xeon).", "Together these used 2.3 vCPU-hours."]}}